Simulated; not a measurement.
{"formula": "Rb3PrTb2Se6", "space_group": "C2/m", "property": "refractive index and optical absorption", "method": {"name": "r²SCAN+rVV10 by independent particles, moved to HSE06's gap, without excitons, local fields, phonons or spin–orbit coupling", "program": "our DFT code", "known_error": "We have no test with 4f electrons held in the core, and in our tests on 54 other crystals with direct gaps over 1.2 eV, it missed the refractive index measured below the gap by 3% on average."}, "notes": ["The 4f electrons of Pr and Tb are held in the core, so every transition from or to them is missing, and the real crystal can absorb light below these onsets.", "The onsets share the error of HSE06's gap. In our tests on six semiconductors with 4f electrons in the core, HSE06's gap was narrower than the measured one, mostly an edge of absorption, by 0.35 eV on average and by up to 0.6.", "Coordinates of k are in the reciprocal axes of the conventional cell.", "The remaining notes are on the crystal's structure and ground state.", "Pr and Tb are calculated as trivalent, with their 4f electrons held in the core, so those moments and levels are left out. Their PAW files are pslibrary's, regenerated with an added f projector that was set by agreement with VASP.", "The gap in r²SCAN+rVV10 is usually too narrow, but the 4f levels that are left out, above all Pr's and Tb's, can really lie inside a wide gap, and make the real one narrower still."], "structure": {"cell": {"a": 7.382, "b": 12.788, "c": 8.28, "beta": 107.3}, "sites": [["Rb", "2a", 0, 0, 0], ["Rb", "4g", 0, 0.3355, 0], ["Pr", "2d", 0, 0.5, 0.5], ["Tb", "4h", 0, 0.1669, 0.5], ["Se", "4i", 0.2241, 0, 0.6998], ["Se", "8j", 0.2382, 0.3287, 0.7007]], "relaxed_in": "r²SCAN+rVV10", "starting_structure": "a calculated one from the Alexandria database"}, "values": {"refractive_index_at_long_wavelengths": 2.27, "electronic_permittivity": 5.16, "refractive_index_at_589_nm": 2.42, "refractive_index_at_589_nm_by_polarisation": {"perpendicular to the ab plane": 2.31, "along b": 2.47, "along a": 2.47}, "birefringence_at_long_wavelengths": 0.117, "birefringence_at_589_nm": 0.163, "abbe_number": 10, "onset_of_direct_absorption_at_1_per_μm_eV": 3.33, "onset_above_band_gap_eV": 0.66, "onset_of_direct_absorption_at_10_per_μm_eV": 3.44, "direct_absorption_at_589_nm_per_μm": 0, "efficiency_of_an_ideal_solar_cell_0.5_μm_thick_by_direct_absorption_percent": 1.7}, "ground_state": {"method": "r²SCAN+rVV10", "program": "our DFT code", "energy_above_hull_meV_per_atom": 3, "magnetic_order_without_4f_moments": "none"}, "notes_on_the_results": {"notes": ["Every transition is moved up by 0.52 eV, which makes the least direct gap 3.13 eV, as in HSE06. The band gap in HSE06 is 2.67 eV, and without phonons nothing is absorbed between the two.", "The transition across r²SCAN+rVV10's least direct gap, at a point near k = (0.5, 0.39, −0.47), is weak: its Kane energy 2|p|²/m is 0.01 eV, as a mean over polarisations. The first transition at that point whose mean Kane energy is 1 eV or more lies 0.24 eV higher.", "The polarisations' onsets lie close together: their spread, from where one reaches 1 per μm to where all do, is 0.07 eV.", "Up to 10 eV, the mean ε₂, smoothed by 0.1 eV, has peaks of 8.4 at 4.0 eV and 7.8 at 6.6 eV.", "Sunlight (AM1.5G) offers 4.3 mA/cm² above the band gap of 2.67 eV, of which a film 500 nm thick on a mirror, with no reflection at its front, absorbs 0.8 by direct transitions. With only the radiative loss of a perfect absorber with that gap, a film's efficiency would be 1.7%. With so indirect a gap a real film also absorbs with a phonon's help, as silicon does, and could be far more efficient."]}, "run_times": {"this_property": ["Our DFT code, HSE06 single point with band energies (12 atoms, 3×3×3 k-mesh, bands at 6 k-points): 4.5 min on 16 vCPUs (Intel Xeon).", "Our DFT code, r²SCAN+rVV10 single point with independent-particle optics (12 atoms, 48 k-points, 159 bands, k·p interpolation between the k-points): 2.6 min on 4 vCPUs (Intel Xeon).", "Our DFT code, r²SCAN+rVV10 single point with independent-particle optics (12 atoms, 48 k-points, 1 k-point for the optics, 43 empty bands): 50 s on 4 vCPUs (Intel Xeon).", "Together these used 85 vCPU-minutes."]}}